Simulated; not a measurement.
{"formula": "C12H9BrClN3O3", "space_group": "Cc", "property": "orbital make-up of the electronic states", "method": {"name": "r²SCAN+rVV10, with Löwdin's projections of the states", "program": "our DFT code", "known_error": "In our tests on 61 crystals, our DFT code and VASP agreed within 0.05 eV on a centre and 1 point on a share nine times in ten, but another choice of orbitals often changes a share by 10 to 60% of itself, and typically moves a centre by 0.1 eV, or by 0.3 for an early metal's d and 0.7 for a metal's p."}, "notes": ["Our DFT code projects the states on free atoms' orbitals, made orthogonal by Löwdin's method, and our own script averages over energy, so counts and shares are approximate.", "A shell's centre is the mean energy of the middle 80% of its filled states, over all its element's atoms, and its marks are the means around their 10% and 90% points. Its count includes its share of the bonds, so a formally empty shell has one too.", "What a shell has below the lowest energy that is counted, as in the 2s bands of N, O and F, is left out, so its count can be short.", "Energies are from the valence-band top, and states are counted down to −12 eV. A shell may have gaps between its marks, so its centre is a mean and needn't be a level. Weight in a distant band can pull a mark far out, and the centre too.", "The shares of the highest filled and the lowest empty state are means over any states that are degenerate with them. Those within 0.3 eV can differ, since a flatter band nearby can outweigh that state.", "The rest of the states lies in shells that aren't named, such as most elements' outer s, or in no orbital, as between the atoms.", "These states are calculated without spin–orbit coupling, which would split Br 4p.", "The remaining notes are on the crystal's structure and ground state.", "In a crystal of molecules, the gap in r²SCAN+rVV10 was typically 35 to 45% narrower than by G₀W₀ in our tests."], "structure": {"cell": {"a": 8.317, "b": 23.512, "c": 7.231, "beta": 118.94}, "sites": [["C", "4a", 0, 0.0026, 0], ["C", "4a", 0.0217, 0.0622, 0.018], ["C", "4a", 0.0365, 0.3341, 0.7531], ["C", "4a", 0.1847, 0.313, 0.9343], ["C", "4a", 0.1839, 0.4878, 0.2314], ["C", "4a", 0.1971, 0.0904, 0.162], ["C", "4a", 0.2018, 0.4289, 0.2449], ["C", "4a", 0.2039, 0.1556, 0.1413], ["C", "4a", 0.3257, 0.2221, 0.5504], ["C", "4a", 0.3333, 0.4782, 0.8583], ["C", "4a", 0.368, 0.4046, 0.386], ["C", "4a", 0.4499, 0.2028, 0.4712], ["H", "4a", 0.0538, 0.4932, 0.6208], ["H", "4a", 0.0857, 0.4026, 0.1423], ["H", "4a", 0.111, 0.1762, 0.1872], ["H", "4a", 0.1611, 0.1678, 0.9783], ["H", "4a", 0.2339, 0.2551, 0.4465], ["H", "4a", 0.2404, 0.1878, 0.5571], ["H", "4a", 0.3234, 0.4323, 0.8475], ["H", "4a", 0.3779, 0.3586, 0.3935], ["H", "4a", 0.4077, 0.2397, 0.7078], ["O", "4a", 0.3339, 0.0659, 0.2911], ["O", "4a", 0.4113, 0.3359, 0.8577], ["O", "4a", 0.4853, 0.2933, 0.156], ["N", "4a", 0.1289, 0.2903, 0.0669], ["N", "4a", 0.3708, 0.314, 0.9858], ["N", "4a", 0.3875, 0.1761, 0.2783], ["Br", "4a", 0.0181, 0.3665, 0.5121], ["Cl", "4a", 0.1767, 0.0443, 0.6478]], "relaxed_in": "r²SCAN+rVV10", "starting_structure": "a measured one from the Crystallography Open Database"}, "values": {"filled_shells": {"C 2p": {"electrons_per_atom": 2.7, "centre_eV": -4.87, "lower_mark_eV": -9.3, "upper_mark_eV": -0.8}, "H 1s": {"electrons_per_atom": 0.7, "centre_eV": -5.3, "lower_mark_eV": -9.5, "upper_mark_eV": -2.9}, "O 2p": {"electrons_per_atom": 4.5, "centre_eV": -3.34, "lower_mark_eV": -8.0, "upper_mark_eV": -0.6}, "N 2p": {"electrons_per_atom": 2.9, "centre_eV": -5.41, "lower_mark_eV": -9.6, "upper_mark_eV": -1.5}, "Br 4p": {"electrons_per_atom": 4.9, "centre_eV": -2.86, "lower_mark_eV": -6.4, "upper_mark_eV": -0.9}, "Cl 3p": {"electrons_per_atom": 5.0, "centre_eV": -2.64, "lower_mark_eV": -6.0, "upper_mark_eV": -0.4}}, "shares_within_0.3_eV_of_the_valence_band_top_percent": {"C 2p": 50, "O 2p": 25, "Cl 3p": 14, "Br 4p": 4, "N 2p": 3, "H 1s": 2, "the rest": 2}, "shares_within_0.3_eV_of_the_conduction_band_bottom_percent": {"O 2p": 41, "N 2p": 34, "C 2p": 18, "Br 4p": 3, "H 1s": 1, "the rest": 3}, "shares_of_the_highest_filled_state_percent": {"C 2p": 50, "O 2p": 28, "Cl 3p": 7, "Br 4p": 7, "N 2p": 4, "H 1s": 2, "the rest": 2}, "shares_of_the_lowest_empty_state_percent": {"O 2p": 42, "N 2p": 35, "C 2p": 17, "Br 4p": 3, "H 1s": 1, "the rest": 3}}, "ground_state": {"method": "r²SCAN+rVV10", "program": "our DFT code", "energy_above_hull_meV_per_atom": 416, "magnetic_order": "none"}, "notes_on_the_results": {"notes": ["The remaining notes are on the crystal's structure and ground state.", "Its volume ends 6% smaller than in the measured structure from which it began. The calculation leaves out thermal and zero-point expansion."]}, "run_times": {"this_property": ["Our DFT code, r²SCAN+rVV10 single point with density of states (58 atoms, 4×4×4 k-mesh, 9×9×9 k-mesh for the density of states): 5.1 min on 16 vCPUs (AMD EPYC)."]}}